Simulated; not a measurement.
{"formula": "RbZnNpS3", "space_group": "Cmcm", "property": "band gap", "method": {"name": "HSE06, without phonons or spin–orbit coupling", "program": "dft", "known_error": "We have no test on such magnets, and in our tests on four magnetic dioxides of actinides HSE06 missed the measured gap by 0.3 eV on average."}, "notes": ["Whether the gap is direct is judged in the zone of the magnetic cell, which is twice as large as the crystal's primitive cell and folds its bands.", "Spin–orbit coupling, which is left out, splits a partly filled f shell, and may change this gap markedly.", "The remaining notes are on the crystal's structure and ground state.", "A partly filled 5f shell has several states in r²SCAN, and a calculation can end in one that is up to 0.1 eV per atom above the lowest, with another gap and another ranking of the magnetic orders.", "The ground state's moments on neptunium are the spins alone, without the orbital moments that spin–orbit coupling brings. The real moments on neptunium, and their order, may be quite different, or they may vanish.", "r²SCAN puts the filled 5f levels of neptunium too high and the empty ones too low, so the real gap may be much wider than r²SCAN's.", "r²SCAN+rVV10 can choose the wrong magnetic order, or give one to a crystal that really has none."], "values": {"band_gap_eV": 2.33, "gap_type": "indirect, but nearly direct", "least_direct_gap_eV": 2.34, "band_gap_with_spin_orbit_eV": null}, "structure": {"cell": {"a": 4.071, "b": 14.415, "c": 10.798}, "sites": [["Rb", "4c", 0, 0.2594, 0.25], ["Zn", "4c", 0, 0.5406, 0.25], ["Np", "4a", 0, 0, 0], ["S", "4c", 0, 0.9436, 0.25], ["S", "8f", 0, 0.376, 0.5689]], "relaxed_in": "r²SCAN+rVV10", "starting_structure": "a calculated one from the Alexandria database"}, "ground_state": {"method": "r²SCAN+rVV10", "program": "dft", "energy_above_hull_meV_per_atom": 17, "band_gap_eV": 1.31, "band_gap_with_spin_orbit_eV": 1.12, "magnetic_order": "antiferromagnetic"}, "notes_on_the_results": {"notes": ["HSE06 with spin–orbit coupling isn't set up here for magnets. The change that the coupling makes in r²SCAN+rVV10 would leave a gap of 2.14 eV, but what it does to this partly filled shell there needn't hold in HSE06."]}, "run_times": {"this_property": ["HSE06 single point with band energies, 2 runs (24 atoms, 12 k-points, bands at 9 k-points, spin-polarised): 20 min each on 32 vCPUs (Intel Xeon).", "PBEsol+U single point, 2 runs (24 atoms, 4 k-points, spin-polarised): 19 s to 5.3 min each on 4 vCPUs (Intel Xeon).", "PBEsol+U search for the lowest filling of the orbitals (24 atoms, 4 k-points, spin-polarised, light settings): 4.8 min on 4 vCPUs (Intel Xeon).", "Together these used 22 vCPU-hours."]}}